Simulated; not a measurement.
{"formula": "BaTm2CuO5", "space_group": "Pnma", "property": "relaxed structure and ground state", "method": {"name": "r²SCAN", "program": "our DFT code", "in_general": "The crystal is relaxed with density functional theory in our DFT code, a plane-wave PAW code, using r²SCAN, a meta-GGA functional, with spin. DFT starts from a learned potential's guess (PET-MAD or PET-OMat) where that lies near the starting structure, and from the starting structure too where the guess goes far. A few collinear magnetic orders are tried wherever a moment survives, and the relaxation keeps the starting symmetry unless such an order lowers it. All this is at 0 K, for perfectly ordered crystals, without zero-point energy, spin–orbit coupling, a Hubbard U or long-range dispersion forces.", "caveats": ["Tm's empty 4f level may really lie below the conduction band, and narrow the gap.", "Holding 4f in the core leaves false steps in formation energy. Beyond La's own error against measurement, our sesquioxides in plain r²SCAN are bound too weakly by 0.4 eV for each Pr, 0.25 for Nd and 0.1 for Sm, and too strongly by up to 0.1 for Tb to Er and 0.2 for Tm.", "The steps are smaller in alloys. The energy above competing phases mostly cancels these steps. A frozen 4f shell overstates the lanthanides' contraction. In our r²SCAN tests against measured cells, insulators' volumes were typically 2% too large with Pr or Nd and 1 to 2% too small with Dy to Tm, against 0.5% too large with Y, La or Lu.", "Our PAW files hold the 4f electrons of Tm in the core, as those of a trivalent ion, so its 4f moments and levels are left out unless a method treats that shell by name."]}, "notes": ["Tm is calculated as trivalent, with its 4f electrons held in the core, so their moment and levels are left out. Its PAW file is pslibrary's, regenerated by Quantum ESPRESSO 7.5's atomic code with an added f projector that was set by agreement with VASP.", "Holding 4f in the core leaves false steps in formation energy. Beyond La's own error against measurement, our sesquioxides in plain r²SCAN are bound too weakly by 0.4 eV for each Pr, 0.25 for Nd and 0.1 for Sm, and too strongly by up to 0.1 for Tb to Er and 0.2 for Tm. Gd's and Lu's, with 4f in the valence, are 0.15 and 0.2 too weak on that scale. The steps are smaller in alloys. The energy above competing phases mostly cancels these steps. A frozen 4f shell overstates the lanthanides' contraction. In our r²SCAN tests against measured cells, insulators' volumes were typically 2% too large with Pr or Nd and 1 to 2% too small with Dy to Tm, against 0.5% too large with Y, La or Lu. Tm's empty 4f level may really lie below the conduction band, and narrow the gap."], "values": {"volume_Å3_per_atom": 13.14, "density_g_per_cm3": 8.69, "band_gap_eV": 1.59, "least_direct_gap_eV": 1.59, "magnetic_order_without_4f_moments": "antiferromagnetic", "net_spin_moment_without_4f_moments_μB_per_formula_unit": 0.0, "largest_atomic_spin_moment_without_4f_moments_μB": 0.63}, "structure": {"cell": {"a": 12.007, "b": 5.594, "c": 7.043}, "sites": [["Ba", "4c", 0.0955, 0.25, 0.0704], ["Tm", "4c", 0.2122, 0.25, 0.6162], ["Tm", "4c", 0.4259, 0.25, 0.898], ["Cu", "4c", 0.3393, 0.25, 0.2844], ["O", "4c", 0.3984, 0.25, 0.5855], ["O", "8d", 0.0677, 0.5046, 0.6624], ["O", "8d", 0.2276, 0.0029, 0.3585]], "relaxed_in": "r²SCAN", "starting_structure": "a calculated one from the Materials Project", "before_relaxation": {"space_group": "Pnma", "cell": {"a": 12.129, "b": 5.649, "c": 7.139}, "sites": [["Ba", "4c", 0.0961, 0.25, 0.0691], ["Tm", "4c", 0.213, 0.25, 0.6134], ["Tm", "4c", 0.4261, 0.25, 0.8972], ["Cu", "4c", 0.3392, 0.25, 0.2818], ["O", "4c", 0.3989, 0.25, 0.5869], ["O", "8d", 0.0682, 0.5034, 0.6592], ["O", "8d", 0.2277, 0.0021, 0.3574]]}}, "notes_on_the_results": {"notes": ["Relaxed BaTm₂CuO₅: space group Pnma, 36 atoms in the primitive cell, 13.14 Å³ per atom, 8.69 g/cm³", "Neighbours: Ba has 11 O at 2.61 to 3.22 Å. Tm1 has 7 O at 2.25 to 2.33 Å. Tm2 has 7 O at 2.23 to 2.34 Å and 1 Cu at 2.91 Å. Cu has 5 O (2 at 1.97, 2 at 1.99 and 1 at 2.24 Å) and 2 Tm at 2.79 and 2.91 Å [CuO₅ square pyramid]. O1 has 2 Tm at 2.23 and 2.25 Å, 1 Cu at 2.24 Å and 3 Ba (1 at 2.61 and 2 at 2.80 Å). O2 and O3 have 1 Cu at 1.97 to 1.99 Å, 3 Tm at 2.26 to 2.34 Å and 2 Ba at 2.92 to 3.22 Å. The shortest Ba–Cu distance is 3.24 Å, Tm–Tm 3.24 Å, Ba–Tm 3.49 Å and Ba–Ba 3.75 Å.", "Formation energy: −3.068 eV per atom, from bcc Ba (space group Im-3m), hcp Tm (space group P6_3/mmc; taken without spin, though weak 5d moments would lower it by about 25 meV per atom), fcc Cu (space group Fm-3m) and O₂ molecules.", "Magnetism: antiferromagnetic, with no net moment. Spins are opposed in half of the Cu–Cu pairs at 4.98 Å and in all at 5.59 Å. The spins form alternating (011) layers, 4.4 Å apart. The moments within atomic spheres, whose radii are about 0.4 of each atom's shortest bond and so grow with it, are Cu ±0.63, O2 ±0.08, O3 ±0.09 μB. Tm's 4f moment is left out, since its 4f electrons are held in the core.", "This is the lowest state found from 14 collinear starts. On the structure relaxed from parallel spins, rougher runs with fewer k-points give the states these energies in meV per Cu, by the share of Cu–Cu pairs that are opposed: this order (half at 4.98 Å, half at 5.65 Å, none at 6.02 Å and all at 7.04 Å), −10.9; half at 4.98 Å, half at 5.65 Å, none at 6.02 Å and none at 7.04 Å, −10.8; none at 4.98 Å, all at 5.65 Å, all at 6.02 Å and none at 7.04 Å, −8.2; half at 4.98 Å, half at 5.65 Å, half at 6.02 Å and all at 7.04 Å, −7.6; all at 4.98 Å, none at 5.65 Å, all at 6.02 Å and none at 7.04 Å, −6.3; parallel, 0. With the full k-points, and relaxed only where that promised a gain, this state lies 11.0 meV per Cu below parallel spins. Relaxing this order promised next to no gain, so its structure is the one to which the parallel start relaxed. The list leaves out further states, from −7.6 up.", "Band gap (r²SCAN): 1.59 eV, direct. That is in the zone of the magnetic cell, which is twice as large as the crystal's primitive cell and folds its bands."]}, "run_times": {"this_calculation": ["The learned potential PET-OMat, first guess at the structure, which DFT may not use (36 atoms): 10 s on 4 vCPUs (AMD EPYC).", "Our DFT code, r²SCAN single point, 21 runs (spin-polarised): from 9 s (36 atoms, 24 k-points, light settings) to 2.1 min (72 atoms, 48 k-points) on 16 vCPUs, summing to 12 min.", "Our DFT code, r²SCAN single point (36 atoms, 24 k-points, light settings): 14 s on 4 vCPUs (AMD EPYC).", "Our DFT code, r²SCAN relaxation (36 atoms, 48 k-points, spin-polarised, 5 steps): 39 s on 16 vCPUs (Intel Xeon).", "Our DFT code, r²SCAN single point with band energies, 3 runs (72 atoms, 48 k-points, spin-polarised): from 1.8 min (bands at 38 k-points) to 8.9 min (bands at 33 k-points) on 16 vCPUs, summing to 14 min.", "Together these used 7.1 vCPU-hours."]}}